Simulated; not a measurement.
{"series": "Al0.75Sc0.25N with 4 Mg on cation sites and 4 X on cation sites, in a cell of 48 formula units, stress-free", "what_changes": "the element X", "about": "These values are gathered from the members' own records, and the series may have further members that aren't given here. A pair of members is compared in the methods that have both. The methods disagree on it if two put it in opposite orders, each by more than any stated margin, and it's otherwise too close to tell if one is within that margin. Signs are counted likewise. A percentage is null where the mean size is within the margin. Agreement between methods doesn't show that they're right.", "quantities": [{"quantity": "the rock salt phase's energy over the wurtzite phase's, in meV per formula unit", "methods_and_checks": ["DFT, from structures that the learned potential PET-MAD proposed. Each semilocal functional has its own relaxations, and any other method is a single point on those of r²SCAN+rVV10. Rock salt's cations are always quasi-random. The nearest checks against measurements follow, for r²SCAN+rVV10. The dopant's share past which rock salt is lower than wurtzite, against where it first appears in films: 33% off on 4 values (mark 25%). This missed our marks. It's 49% against 35 to 40% in AlScN, 37% against 58% in ZnMgO, and 19% against 30% in AlCrN."], "members": [{"member": "Ti", "r²SCAN+rVV10": 53.3, "r²SCAN": 99.3, "PBEsol": -16.1, "LDA": -44.0, "HSE06": 66.8}, {"member": "Zr", "r²SCAN+rVV10": 59.4, "r²SCAN": 104.9, "PBEsol": -10.9, "LDA": -34.6, "HSE06": 68.5}, {"member": "Hf", "r²SCAN+rVV10": 50.0, "r²SCAN": 96.3, "PBEsol": -17.2, "LDA": -41.1, "HSE06": 61.4}, {"member": "Si", "r²SCAN+rVV10": 195.3, "r²SCAN": 239.7, "PBEsol": 109.9, "LDA": 87.1, "HSE06": 201.3}], "agreement": {"margin": 2.0, "all methods": {"on_each_member's_sign": {"agree": 1, "disagree": 3}, "on_each_pair's_order": {"agree": 4, "disagree": 1, "too_close_to_tell": 1}}, "r²SCAN against r²SCAN+rVV10": {"on_each_member's_sign": {"agree": 4, "disagree": 0}, "on_each_pair's_order": {"agree": 6, "disagree": 0}, "mean_difference": 45.5, "mean_absolute_difference_as_percent_of_the_mean_size": 50.9, "mean_absolute_difference_in_changes_between_members_as_percent_of_their_mean_size": 1.4}, "PBEsol against r²SCAN+rVV10": {"on_each_member's_sign": {"agree": 1, "disagree": 3}, "on_each_pair's_order": {"agree": 5, "disagree": 0, "too_close_to_tell": 1}, "mean_difference": -73.1, "mean_absolute_difference_as_percent_of_the_mean_size": 81.6, "mean_absolute_difference_in_changes_between_members_as_percent_of_their_mean_size": 12.6}, "LDA against r²SCAN+rVV10": {"on_each_member's_sign": {"agree": 1, "disagree": 3}, "on_each_pair's_order": {"agree": 5, "disagree": 1}, "mean_difference": -97.7, "mean_absolute_difference_as_percent_of_the_mean_size": 109.1, "mean_absolute_difference_in_changes_between_members_as_percent_of_their_mean_size": 12.4}, "HSE06 against r²SCAN+rVV10": {"on_each_member's_sign": {"agree": 4, "disagree": 0}, "on_each_pair's_order": {"agree": 5, "disagree": 0, "too_close_to_tell": 1}, "mean_difference": 10.0, "mean_absolute_difference_as_percent_of_the_mean_size": 11.2, "mean_absolute_difference_in_changes_between_members_as_percent_of_their_mean_size": 5.6}}}, {"quantity": "the wurtzite phase's gap, in eV", "methods_and_checks": ["DFT, from structures that the learned potential PET-MAD proposed. Each semilocal functional has its own relaxations, and any other method is a single point on those of r²SCAN+rVV10. The gap counts a defect's level. The nearest checks against measurements follow. The HSE06 gap, against AlScN, AlBN, AlYN and ZnMgO films: 12% off on 13 values (mark 10%); the changes are 39% off; 7 of 8 go the right way. This missed our marks."], "members": [{"member": "Ti", "r²SCAN+rVV10": 2.22, "r²SCAN": 2.23, "PBEsol": 1.95, "LDA": 1.94, "HSE06": 3.1}, {"member": "Zr", "r²SCAN+rVV10": 2.61, "r²SCAN": 2.63, "PBEsol": 2.27, "LDA": 2.24, "HSE06": 3.42}, {"member": "Hf", "r²SCAN+rVV10": 2.78, "r²SCAN": 2.8, "PBEsol": 2.41, "LDA": 2.38, "HSE06": 3.6}, {"member": "Si", "r²SCAN+rVV10": 3.06, "r²SCAN": 3.07, "PBEsol": 2.66, "LDA": 2.64, "HSE06": 3.99}], "agreement": {"margin": 0.03, "all methods": {"on_each_member's_sign": {"agree": 4, "disagree": 0}, "on_each_pair's_order": {"agree": 6, "disagree": 0}}, "r²SCAN against r²SCAN+rVV10": {"on_each_member's_sign": {"agree": 4, "disagree": 0}, "on_each_pair's_order": {"agree": 6, "disagree": 0}, "mean_difference": 0.015, "mean_absolute_difference_as_percent_of_the_mean_size": 0.6, "mean_absolute_difference_in_changes_between_members_as_percent_of_their_mean_size": 1.5}, "PBEsol against r²SCAN+rVV10": {"on_each_member's_sign": {"agree": 4, "disagree": 0}, "on_each_pair's_order": {"agree": 6, "disagree": 0}, "mean_difference": -0.345, "mean_absolute_difference_as_percent_of_the_mean_size": 12.9, "mean_absolute_difference_in_changes_between_members_as_percent_of_their_mean_size": 15.6}, "LDA against r²SCAN+rVV10": {"on_each_member's_sign": {"agree": 4, "disagree": 0}, "on_each_pair's_order": {"agree": 6, "disagree": 0}, "mean_difference": -0.367, "mean_absolute_difference_as_percent_of_the_mean_size": 13.8, "mean_absolute_difference_in_changes_between_members_as_percent_of_their_mean_size": 16.7}, "HSE06 against r²SCAN+rVV10": {"on_each_member's_sign": {"agree": 4, "disagree": 0}, "on_each_pair's_order": {"agree": 6, "disagree": 0}, "mean_difference": 0.86, "mean_absolute_difference_as_percent_of_the_mean_size": 32.2, "mean_absolute_difference_in_changes_between_members_as_percent_of_their_mean_size": 15.6}}}, {"quantity": "the barrier to uniform reversal by the layered hexagonal structure, in meV per formula unit", "methods_and_checks": ["DFT, from structures that the learned potential PET-MAD proposed. Each semilocal functional has its own relaxations, and any other method is a single point on those of r²SCAN+rVV10. A barrier is its top over the starting state, so it leaves out the larger climb from any lower structure on the way. Barriers have no measured values. The nearest checks against measurements follow, for r²SCAN+rVV10. The steepest slope of a uniform reversal's energy against its polarisation, in stress-free cells, against alloy films' coercive fields: 4.0 times as large on 9 values (mark 50%). This missed our marks. In clamped AlScN it's 6 times. Films switch by nuclei and moving walls. That slope's relative changes, against those of coercive fields: the changes are 39% off; 12 of 14 go the right way. This met our marks."], "members": [{"member": "Ti", "r²SCAN+rVV10": 55.7, "r²SCAN": 64.4, "PBEsol": 32.9, "LDA": 25.7, "HSE06": 56.0}, {"member": "Zr", "r²SCAN+rVV10": 54.5, "r²SCAN": 63.5, "PBEsol": 28.7, "LDA": 22.3, "HSE06": 51.9}, {"member": "Hf", "r²SCAN+rVV10": 52.0, "r²SCAN": 61.1, "PBEsol": 28.1, "LDA": 21.8, "HSE06": 50.6}, {"member": "Si", "r²SCAN+rVV10": 128.4, "r²SCAN": 137.8, "PBEsol": 94.9, "LDA": 88.3, "HSE06": 127.1}], "agreement": {"margin": 2.0, "all methods": {"on_each_member's_sign": {"agree": 4, "disagree": 0}, "on_each_pair's_order": {"agree": 4, "disagree": 0, "too_close_to_tell": 2}}, "r²SCAN against r²SCAN+rVV10": {"on_each_member's_sign": {"agree": 4, "disagree": 0}, "on_each_pair's_order": {"agree": 5, "disagree": 0, "too_close_to_tell": 1}, "mean_difference": 9.05, "mean_absolute_difference_as_percent_of_the_mean_size": 12.5, "mean_absolute_difference_in_changes_between_members_as_percent_of_their_mean_size": 1.0}, "PBEsol against r²SCAN+rVV10": {"on_each_member's_sign": {"agree": 4, "disagree": 0}, "on_each_pair's_order": {"agree": 4, "disagree": 0, "too_close_to_tell": 2}, "mean_difference": -26.5, "mean_absolute_difference_as_percent_of_the_mean_size": 36.5, "mean_absolute_difference_in_changes_between_members_as_percent_of_their_mean_size": 14.8}, "LDA against r²SCAN+rVV10": {"on_each_member's_sign": {"agree": 4, "disagree": 0}, "on_each_pair's_order": {"agree": 4, "disagree": 0, "too_close_to_tell": 2}, "mean_difference": -33.1, "mean_absolute_difference_as_percent_of_the_mean_size": 45.6, "mean_absolute_difference_in_changes_between_members_as_percent_of_their_mean_size": 14.0}, "HSE06 against r²SCAN+rVV10": {"on_each_member's_sign": {"agree": 4, "disagree": 0}, "on_each_pair's_order": {"agree": 4, "disagree": 0, "too_close_to_tell": 2}, "mean_difference": -1.25, "mean_absolute_difference_as_percent_of_the_mean_size": 1.9, "mean_absolute_difference_in_changes_between_members_as_percent_of_their_mean_size": 3.8}}}, {"quantity": "the barrier on the lowest free path found, in meV per formula unit", "methods_and_checks": ["DFT, from structures that the learned potential PET-MAD proposed. Each semilocal functional has its own relaxations, and any other method is a single point on those of r²SCAN+rVV10. A barrier is its top over the starting state, so it leaves out the larger climb from any lower structure on the way. On a free path the rows of atoms needn't reverse in step, so its barrier depends on the cell's size. The main method is r²SCAN+rVV10. The other methods have only the saddle that is highest in the main one. Barriers have no measured values. The nearest checks against measurements follow, for r²SCAN+rVV10. The steepest slope of a uniform reversal's energy against its polarisation, in stress-free cells, against alloy films' coercive fields: 4.0 times as large on 9 values (mark 50%). This missed our marks. In clamped AlScN it's 6 times. Films switch by nuclei and moving walls. That slope's relative changes, against those of coercive fields: the changes are 39% off; 12 of 14 go the right way. This met our marks."], "members": [{"member": "Ti", "note": "Its own record lists a doubt. In LDA no saddle was found near the free path's top, so it has no value there.", "r²SCAN+rVV10": 45.9, "r²SCAN": 54.3, "PBEsol": 25.4, "HSE06": 46.3}, {"member": "Zr", "note": "Its own record lists a doubt. In r²SCAN no saddle was found near the free path's top, so it has no value there.", "r²SCAN+rVV10": 47.5, "PBEsol": 18.8, "LDA": 11.7, "HSE06": 44.6}, {"member": "Hf", "note": "Its own record lists a doubt. In LDA no saddle was found near the free path's top, so it has no value there.", "r²SCAN+rVV10": 45.0, "r²SCAN": 54.4, "PBEsol": 16.6, "HSE06": 43.3}, {"member": "Si", "r²SCAN+rVV10": 68.2, "r²SCAN": 67.6, "PBEsol": 61.4, "LDA": 61.2, "HSE06": 65.8}], "agreement": {"margin": 2.0, "all methods": {"on_each_member's_sign": {"agree": 4, "disagree": 0}, "on_each_pair's_order": {"agree": 3, "disagree": 0, "too_close_to_tell": 3}}, "PBEsol against r²SCAN+rVV10": {"on_each_member's_sign": {"agree": 4, "disagree": 0}, "on_each_pair's_order": {"agree": 4, "disagree": 0, "too_close_to_tell": 2}, "mean_difference": -21.1, "mean_absolute_difference_as_percent_of_the_mean_size": 40.9, "mean_absolute_difference_in_changes_between_members_as_percent_of_their_mean_size": 103.4}, "HSE06 against r²SCAN+rVV10": {"on_each_member's_sign": {"agree": 4, "disagree": 0}, "on_each_pair's_order": {"agree": 3, "disagree": 0, "too_close_to_tell": 3}, "mean_difference": -1.65, "mean_absolute_difference_as_percent_of_the_mean_size": 3.6, "mean_absolute_difference_in_changes_between_members_as_percent_of_their_mean_size": 14.9}, "r²SCAN against r²SCAN+rVV10": {"on_each_member's_sign": {"agree": 3, "disagree": 0}, "on_each_pair's_order": {"agree": 2, "disagree": 0, "too_close_to_tell": 1}, "mean_difference": 5.73, "mean_absolute_difference_as_percent_of_the_mean_size": 11.6, "mean_absolute_difference_in_changes_between_members_as_percent_of_their_mean_size": 43.1}, "LDA against r²SCAN+rVV10": {"on_each_member's_sign": {"agree": 2, "disagree": 0}, "on_each_pair's_order": {"agree": 1, "disagree": 0}, "mean_difference": -21.4, "mean_absolute_difference_as_percent_of_the_mean_size": 37.0, "mean_absolute_difference_in_changes_between_members_as_percent_of_their_mean_size": 139.1}}}, {"quantity": "the polarisation that reverses by the layered hexagonal structure, in μC/cm²", "methods_and_checks": ["DFT, from structures that the learned potential PET-MAD proposed. Each semilocal functional has its own relaxations, and any other method is a single point on those of r²SCAN+rVV10. The nearest checks against measurements follow, for r²SCAN+rVV10. The polarisation, against the remanent one of AlScN, AlBN, AlYN, AlGdN, GaScN and ZnMgO films: 7% off on 15 values (mark 10%); the changes are 37% off; 6 of 6 go the right way. This met our marks."], "members": [{"member": "Ti", "r²SCAN+rVV10": 108.4, "r²SCAN": 109.5, "PBEsol": 105.5, "LDA": 104.7}, {"member": "Zr", "r²SCAN+rVV10": 103.9, "r²SCAN": 105.3, "PBEsol": 100.4, "LDA": 99.3}, {"member": "Hf", "r²SCAN+rVV10": 104.5, "r²SCAN": 105.9, "PBEsol": 101.3, "LDA": 100.3}, {"member": "Si", "r²SCAN+rVV10": 114.9, "r²SCAN": 115.4, "PBEsol": 113.7, "LDA": 114.4}], "agreement": {"margin": 0.3, "all methods": {"on_each_member's_sign": {"agree": 4, "disagree": 0}, "on_each_pair's_order": {"agree": 6, "disagree": 0}}, "r²SCAN against r²SCAN+rVV10": {"on_each_member's_sign": {"agree": 4, "disagree": 0}, "on_each_pair's_order": {"agree": 6, "disagree": 0}, "mean_difference": 1.1, "mean_absolute_difference_as_percent_of_the_mean_size": 1.0, "mean_absolute_difference_in_changes_between_members_as_percent_of_their_mean_size": 8.1}, "PBEsol against r²SCAN+rVV10": {"on_each_member's_sign": {"agree": 4, "disagree": 0}, "on_each_pair's_order": {"agree": 6, "disagree": 0}, "mean_difference": -2.7, "mean_absolute_difference_as_percent_of_the_mean_size": 2.5, "mean_absolute_difference_in_changes_between_members_as_percent_of_their_mean_size": 19.5}, "LDA against r²SCAN+rVV10": {"on_each_member's_sign": {"agree": 4, "disagree": 0}, "on_each_pair's_order": {"agree": 6, "disagree": 0}, "mean_difference": -3.25, "mean_absolute_difference_as_percent_of_the_mean_size": 3.0, "mean_absolute_difference_in_changes_between_members_as_percent_of_their_mean_size": 34.7}}}]}